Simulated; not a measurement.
{"formula": "SrGeTeO6", "space_group": "P312", "property": "lattice thermal conductivity", "of": {"temperature_K": 600}, "method": {"name": "the phonons' Boltzmann equation with three-phonon, four-phonon and isotope scattering, and wave-like tunnelling between branches, on forces from r²SCAN", "program": "The DFT code, phono3py 4.13 and FourPhonon 1.3, with our own scripts for the force constants", "known_error": "In our test of r²SCAN near 300 K on 44 crystals that are bonded in three dimensions, it lay typically 13% above single crystals' measured values and 50% above polycrystals', and one in ten was off by a factor of 2."}, "notes": ["The conductivity is a mean over directions, for the perfect lattice as it is at 0 K, whether or not that survives to this temperature.", "The force constants were fitted to the forces in 158 randomly displaced supercells, with Born charges found by perturbation theory with r²SCAN.", "The strongest bonds set the cubic forces' share, which says little of a loosely held atom.", "The carriers' medians are weighted by the heat that each mode carries, and that of the free path needn't be the product of the other two. These medians follow whichever modes still carry the heat, so more scattering can raise them.", "The carriers' speed along a direction is only its part that way, and the figures that name no direction are of the mean.", "Branches are counted from the lowest at each wavevector.", "The phonons' mesh has 1,089 wavevectors, and a listed mode's share of the heat is that of all its equivalent wavevectors together. The modes nearest Γ also stand for the longer waves that the mesh misses, so their shares, and those of the lowest frequencies, depend on the mesh.", "Tunnelling between branches is in the conductivity, and is left out of the shares of the heat and of the medians.", "The grains' walls are taken to scatter every phonon. The values by axis within one grain have the bulk crystal's tunnelling.", "Wavevectors q are in the reciprocal axes of the conventional cell.", "The values leave out spin–orbit coupling.", "The remaining notes are on the crystal's structure and ground state.", "The gap in r²SCAN is typically 20 to 30% too narrow, by our tests."], "values": {"conductivity_W_per_m_K": 4.9, "conductivity_by_axis_W_per_m_K": {"a": 6.0, "b": 6.0, "c": 2.8}, "isotopically_pure_conductivity_W_per_m_K": 4.9, "conductivity_in_100_nm_grains_W_per_m_K": 3.9, "conductivity_by_axis_within_one_100_nm_grain_W_per_m_K": {"a": 4.8, "b": 4.8, "c": 2.1}, "frequency_below_which_heat_is_carried_in_100_nm_grains_cm-1": {"50%": 88, "90%": 313}, "percent_of_heat_by_the_lowest_three_branches_in_100_nm_grains": 69, "lattice_thermal_diffusivity_mm2_per_s": 1.8, "isochoric_heat_capacity_MJ_per_m3_K": 2.8, "heat_carriers": {"median_free_path_nm": 15, "median_speed_km_per_s": 3.1, "median_lifetime_ps": 5.4, "percent_of_heat_capacity_that_carries_half_the_heat": 1.8}, "heat_carriers_along_the_best_direction": {"median_speed_km_per_s": 2.5, "median_lifetime_ps": 5.3, "percent_of_heat_capacity_that_carries_half_the_heat": 1.2}, "heat_carriers_along_the_worst_direction": {"median_speed_km_per_s": 1.9, "median_lifetime_ps": 6.2, "percent_of_heat_capacity_that_carries_half_the_heat": 0.56}, "frequency_below_which_heat_is_carried_cm-1": {"50%": 79, "90%": 295}, "percent_of_heat_by_frequency_cm-1": {"0 to 50": 26, "50 to 100": 42, "100 to 150": 13, "150 to 200": 5, "200 to 250": 3, "250 to 300": 2, "300 to 350": 5, "over 350": 5}, "percent_of_heat_by_branch": {"1": 20, "2": 25, "3": 30, "4": 3, "5": 2, "6": 1, "7 to 27": 19}, "modes_that_carry_the_most_heat": [{"branch": 3, "at": "q = (1/11, 0, 0)", "equivalent_wavevectors": 6, "frequency_cm-1": 48, "speed_km_per_s": 6.9, "lifetime_ps": 23, "percent_of_heat": 7.8}, {"branch": 2, "at": "q = (1/11, 0, 1/9)", "equivalent_wavevectors": 12, "frequency_cm-1": 32, "speed_km_per_s": 3.2, "lifetime_ps": 27, "percent_of_heat": 3.6}, {"branch": 3, "at": "q = (1/11, 0, 1/9)", "equivalent_wavevectors": 12, "frequency_cm-1": 56, "speed_km_per_s": 6.2, "lifetime_ps": 5.9, "percent_of_heat": 2.9}, {"branch": 3, "at": "q = (0, 0, 1/9)", "equivalent_wavevectors": 2, "frequency_cm-1": 33, "speed_km_per_s": 4.7, "lifetime_ps": 47, "percent_of_heat": 2.8}, {"branch": 1, "at": "q = (1/11, 0, 1/9)", "equivalent_wavevectors": 12, "frequency_cm-1": 31, "speed_km_per_s": 3.9, "lifetime_ps": 13, "percent_of_heat": 2.5}, {"branch": 3, "at": "q = (1/11, 1/11, 0)", "equivalent_wavevectors": 6, "frequency_cm-1": 82, "speed_km_per_s": 6.5, "lifetime_ps": 8.4, "percent_of_heat": 1.9}, {"branch": 3, "at": "q = (2/11, 0, 1/9)", "equivalent_wavevectors": 12, "frequency_cm-1": 96, "speed_km_per_s": 5.7, "lifetime_ps": 5.3, "percent_of_heat": 1.7}, {"branch": 2, "at": "q = (1/11, 0, 0)", "equivalent_wavevectors": 6, "frequency_cm-1": 27, "speed_km_per_s": 4.0, "lifetime_ps": 15, "percent_of_heat": 1.7}], "heat_capacity_weighted_anharmonic_linewidth_percent_of_frequency": 2.4, "cubic_forces_at_classical_thermal_displacements_percent_of_harmonic": 18, "four_phonon_percent_of_heat_carrying_phonons_scattering": 9, "tunnelling_percent_of_conductivity": 7}, "structure": {"cell": {"a": 5.079, "c": 5.442}, "sites": [["Sr", "1a", 0, 0, 0], ["Ge", "1d", "1/3", "2/3", 0.5], ["Te", "1f", "2/3", "1/3", 0.5], ["O", "6l", 0.004, 0.3823, 0.6977]], "relaxed_in": "r²SCAN", "starting_structure": "a measured one from the Crystallography Open Database"}, "ground_state": {"method": "r²SCAN", "program": "dft", "energy_above_hull_meV_per_atom": 0, "magnetic_order": "none"}, "notes_on_the_results": {"notes": ["The conductivity would be 10% higher without four-phonon scattering, and unchanged in the relaxation-time approximation.", "Our own correction for the longest sound waves, which phono3py's mesh samples poorly, gives 9% of the conductivity.", "Tunnelling isn't calculated again for the mean values without four-phonon scattering, with one isotope of each element and in grains, but is held at 0.37 W/(m K).", "By the fitted force constants, the lowest optical mode at Γ is 126 cm⁻¹, moving the atoms mostly perpendicular to c, with 77% of its kinetic energy on Sr; and the lowest mode of the waves that double the cell, at L, is 61 cm⁻¹, moving the atoms mostly perpendicular to c, with 49% of its kinetic energy on Sr, 22% on Te, 18% on O and 12% on Ge.", "A separate calculation of its harmonic spectrum, by frozen waves, found no imaginary mode at its own wavevectors."]}, "run_times": {"this_property": ["Drawing of randomly displaced supercells: 2 s on 4 vCPUs (AMD EPYC).", "r²SCAN single point, 160 runs: from 9 s (27 atoms, 9 k-points) to 41 s (45 atoms, 2×2×2 k-mesh) on 4 vCPUs (AMD EPYC), summing to 48 min.", "r²SCAN single point, 2 runs (45 atoms, 12 k-points): 11 s each on 16 vCPUs (AMD EPYC).", "r²SCAN DFPT permittivity and Born charges with their ground state (9 atoms, 81 k-points, further k-points of its own for the field's response): 16 s on 4 vCPUs (AMD EPYC).", "phono3py and FourPhonon, phonon Boltzmann transport with three-phonon scattering and randomly sampled four-phonon processes, after a fit of force constants to given forces (9 atoms, 1,089 three-phonon q-points): 4.2 min on 16 vCPUs (Intel Xeon).", "Together these used 4.5 vCPU-hours."]}}